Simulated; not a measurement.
{"formula": "AlSiO3", "space_group": "P-31m", "property": "Bader charges", "method": {"name": "r²SCAN, with Bader's analysis of the density", "program": "our DFT code", "known_error": "In our tests on over 100 crystals, our DFT code's and VASP's mean charges of an element differed by 0.01 e in the median, and by about 0.3 e at most, in perchlorates, where our DFT code's match a calculation with all the electrons."}, "notes": ["A Bader charge is not an oxidation state: in a salt it's usually smaller, and in an alloy it also counts how the atoms share the space.", "Our own script averages the atoms' charges, and gives any maximum of the density on a bond between two like atoms of a non-metal or metalloid to those atoms.", "The remaining notes are on the crystal's structure and ground state.", "The gap in r²SCAN is typically 20 to 30% too narrow, by our tests."], "structure": {"cell": {"a": 4.712, "c": 5.587}, "sites": [["Al", "2c", "1/3", "2/3", 0], ["Si", "2e", 0, 0, 0.292], ["O", "6k", 0.33, 0, 0.1871]], "relaxed_in": "r²SCAN", "starting_structure": "a calculated one from the Alexandria database"}, "values": {"mean_charges_e": {"Al": 2.6, "Si": 2.5, "O": -1.7}, "mean_basin_volumes_Å3": {"Al": 3.1, "Si": 7.5, "O": 14.3}}, "ground_state": {"method": "r²SCAN", "program": "our DFT code", "energy_above_hull_meV_per_atom": 82, "magnetic_order": "none"}, "run_times": {"this_property": ["Our DFT code, r²SCAN single point with Bader charges (10 atoms, 448 k-points): 7 s on 4 vCPUs (AMD EPYC)."]}}